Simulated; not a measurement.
{"formula": "LiTl4Np3Te8", "space_group": "R-3m", "property": "electric field gradients and quadrupole couplings", "method": {"name": "r²SCAN+rVV10", "program": "dft", "known_error": "In our tests on 74 crystals, none a known magnet or with a U, 83 quadrupole couplings lay typically 10% from the measured ones, but small ones can be far off, and in four salts with nearly degenerate d orbitals Fe's Mössbauer splittings were mostly 1.6 to 3 times too large."}, "notes": ["The gradients are for atoms at rest. Vzz is the tensor's principal value of largest size. A site's number counts its element's sites in the structure's order.", "Spin–orbit coupling is left out, which can move the gradients at and beside Tl, Np and Te. In our tests it moved some heavy elements' by next to nothing, and Bi's in Bi₂Se₃ by over half.", "We haven't compared a gradient at Tl1 and Tl2 with measurement, so the known error doesn't cover it.", "The gradients are those of the magnetic state, whose order, uneven filling of the orbitals or slight distortion can give a site a gradient or an asymmetry that the structure's symmetry forbids. Where it makes a site's atoms differ, the largest is given.", "The remaining notes are on the crystal's structure and ground state.", "A partly filled 5f shell has several states in r²SCAN, and a calculation can end in one that is up to 0.1 eV per atom above the lowest, with another gap and another ranking of the magnetic orders. In our tests, r²SCAN's volumes for metals with moments on uranium, plutonium or americium ran from 6% too small to 15% too large.", "The ground state's moments on neptunium are the spins alone, without the orbital moments that spin–orbit coupling brings. The real moments on neptunium, and their order, may be quite different, and in many such metals they vanish.", "r²SCAN+rVV10 can give a metal moments that are too large, or that the real one lacks, and can choose the wrong order."], "caution": "Some of these results are doubtful; see the notes after them.", "values": {"sites": {"Li": {"Vzz_1e21_V_per_m2": 0.0}, "Tl1": {"Vzz_1e21_V_per_m2": -2.68, "asymmetry": 0.0}, "Tl2": {"Vzz_1e21_V_per_m2": -3.93, "asymmetry": 0.41}, "Np": {"Vzz_1e21_V_per_m2": null}, "Te1": {"Vzz_1e21_V_per_m2": 3.04, "asymmetry": 0.0}, "Te2": {"Vzz_1e21_V_per_m2": 4.63, "asymmetry": 0.56}}}, "structure": {"cell": {"a": 8.852, "c": 24.1}, "sites": [["Li", "3a", 0, 0, 0], ["Tl", "3b", 0, 0, 0.5], ["Tl", "9d", 0.5, 0, 0.5], ["Np", "9e", 0.5, 0, 0], ["Te", "6c", 0, 0, 0.2595], ["Te", "18h", 0.1662, 0.8338, 0.5946]], "relaxed_in": "r²SCAN+rVV10", "starting_structure": "a calculated one from the Alexandria database"}, "ground_state": {"method": "r²SCAN+rVV10", "program": "dft", "energy_above_hull_meV_per_atom": 48, "magnetic_order": "ferromagnetic"}, "notes_on_the_results": {"notes": ["In 10²¹ V/m², Vzz comes out as +6.62 (asymmetry 0.30) at Np. That isn't given as a value, since the f shell may be partly filled, and this calculation can't be relied on for which of its orbitals are filled.", "At Li, Vzz is under 0.005 in size, and is counted as zero.", "At Tl1, Tl2, Te1 and Te2, a coarser mesh of k-points may change the gradient by up to a quarter, or by 0.04 × 10²¹ V/m² where it is small.", "The remaining notes are on the crystal's structure and ground state.", "The ground state's Fermi level lies about 0.8 eV below a gap of about 0.5 eV, with 2 holes between them for every 16 atoms. DFT can miss strong correlation in the 5f bands of neptunium, so the real states at the Fermi level may be quite different."]}, "run_times": {"this_property": ["r²SCAN+rVV10 single point with electric field gradients, 2 runs (16 atoms, spin-polarised): 69 s (196 k-points) and 90 s (432 k-points) on 16 vCPUs (AMD EPYC)."]}}